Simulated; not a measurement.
{"formula": "ScAuAl", "space_group": "Pnma", "property": "relaxed structure and formation energy", "method": {"name": "r²SCAN", "program": "our DFT code", "known_error": "On alloys and other crystals with few anions or none in our tests, it missed measured formation enthalpies by 0.05 eV per atom and volumes by 1.5% on average. Its competing phases and elements may have used any of our builds. Put on one zero, their energies agreed within 0.13 meV per atom in nine of ten, but about one magnetic run in fifty ended in another state."}, "notes": ["A learned potential took the relaxation's first steps, and DFT finished it. No distortion of lower symmetry was looked for, except any that an order of spins or orbitals brings, so the crystal may be unstable against one.", "In our tests the cohesive energies of 22 transition metals missed by 0.4 eV per atom on average, and a compound carries its elements' errors in proportion.", "The states at the Fermi level are averaged over about 0.1 eV.", "The formation energy is relative to hcp Sc (ferromagnetic in r²SCAN, unlike the real metal; the moments lower that metal by about 40 meV per Sc atom), fcc Au and fcc Al."], "values": {"formation_energy_eV_per_atom": -0.821, "energy_above_hull_meV_per_atom": 6, "cohesive_energy_eV_per_atom": 4.5, "band_gap_eV": 0.0, "states_at_fermi_level_per_eV_per_atom": 0.52, "unenhanced_sommerfeld_coefficient_mJ_per_K2_per_mol_of_atoms": 1.23, "density_g_per_cm3": 8.06, "volume_Å3_per_atom": 18.47, "magnetic_order": "none", "formation_energy_with_spin_orbit_eV_per_atom": -0.861, "band_gap_with_spin_orbit_eV": 0.0, "states_at_fermi_level_with_spin_orbit_per_eV_per_atom": 0.53, "dimensions_of_bonding": 3, "is_polar": false, "nearest_neighbours_Å": {"Au–Al": 2.55, "Sc–Au": 2.9}, "neighbours": {"Sc": "6 Au (1 at 2.90, 4 at 3.02 and 1 at 3.35 Å), 6 Al at 3.00 to 3.16 Å and 2 Sc at 3.45 Å", "Au": "4 Al (2 at 2.55, 1 at 2.57 and 1 at 2.70 Å) and 6 Sc (1 at 2.90, 4 at 3.02 and 1 at 3.35 Å)", "Al": "4 Au (2 at 2.55, 1 at 2.57 and 1 at 2.70 Å) and 6 Sc at 3.00 to 3.16 Å"}, "shortest_distances_of_other_pairs_Å": {"Al–Al": 3.46, "Au–Au": 3.95}, "lowest_mixture_of_other_formulas": [{"formula": "ScAuAl2", "space_group": "Cmcm", "share_of_atoms": 0.667, "formation_energy_eV_per_atom": -0.669, "structure_is_from": "Alexandria"}, {"formula": "ScAu", "space_group": "Cmcm", "share_of_atoms": 0.333, "formation_energy_eV_per_atom": -0.86, "structure_is_by_analogy": true}], "energy_above_that_mixture_meV_per_atom": -88}, "structure": {"cell": {"a": 6.746, "b": 4.322, "c": 7.599}, "sites": [["Sc", "4c", 0.0077, 0.25, 0.2025], ["Au", "4c", 0.2791, 0.25, 0.9062], ["Al", "4c", 0.1788, 0.25, 0.5794]], "relaxed_in": "r²SCAN", "before_relaxation": {"source": "a calculated one from the Open Quantum Materials Database", "space_group": "Pnma", "cell": {"a": 6.72, "b": 4.368, "c": 7.653}, "sites": [["Sc", "4c", 0.0065, 0.25, 0.207], ["Au", "4c", 0.2796, 0.25, 0.909], ["Al", "4c", 0.1872, 0.25, 0.5815]]}}, "repeats": [{"of": "relaxation and ground state", "report": ["VASP relaxed ScAuAl again in r²SCAN, from our DFT code's structure but with its own starting spins, with VASP's own PAW files and energies of the elements. Our DFT code's values are in brackets.", "It has space group Pnma, with a = 6.728 Å (6.746 Å), b = 4.330 Å (4.322 Å), c = 7.592 Å (7.599 Å), and no atom shifted by more than 0.013 Å within the cell.", "Formation energy: −0.817 eV per atom (−0.821).", "Volume: 18.43 Å³ per atom (18.47).", "Gap: 0.00 eV (0.00)."], "run_times": {"this_calculation": ["The learned potential PET-OMat, finite-difference Hessian to precondition DFT's relaxation, 2 runs (12 atoms): 9 to 10 s each on 4 vCPUs (AMD EPYC)."]}}], "notes_on_the_results": {"notes": ["The values with spin–orbit coupling rest on a further run, with no atom moved. All the others leave it out. In our tests on six compounds, our DFT code and VASP differed by 0.01 eV per atom on average in the coupling's effect on the formation energy. The coupling's change in the states at the Fermi level is only rough, above all near a band's edge, since its tetrahedra aren't corrected for the bands' curvature.", "The hull is built from a list of measured and predicted phases of these elements, in the same method. Most of those were relaxed by a learned potential and then loosely by DFT, which in a few left the potential's cell as it was. Where a further search of such a phase's structure and magnetic order ended lower and lowers the hull, that result counts.", "The crystal lies 6 meV per atom above another structure of this formula, one from the Materials Project in space group P-62c. That structure has a formation energy of −0.827 eV per atom and 18.4 Å³ per atom, and is listed with 18 atoms in its primitive cell. The Materials Project or the COD lists a sample in that space group.", "The ScAu in the mixture lies 5 meV per atom below a measured form, which is in space group Pm-3m (COD 1510291).", "The relaxed crystal is itself among the listed phases, one built by analogy with a form of YAuAl.", "No lower state came from starting with parallel or opposed spins."]}, "run_times": {"relaxation_and_ground_state": ["The learned potential PET-MAD, first guess at the structure, which DFT may not use (12 atoms): 12 s on 4 vCPUs (AMD EPYC).", "Our DFT code, r²SCAN single point, 8 runs (12 atoms): from 9 s (54 k-points, spin-polarised) to 42 s (400 k-points) on 4 vCPUs, summing to 3.9 min.", "Our DFT code, r²SCAN single point, 3 runs (spin-polarised, light settings): from 6 s (12 atoms, 144 k-points) to 31 s (24 atoms, 72 k-points) on 16 vCPUs (Intel Xeon), summing to 54 s.", "Our DFT code, r²SCAN relaxation, 2 runs (12 atoms): 14 s (168 k-points, 7 steps) and 18 s (400 k-points, 3 steps) on 16 vCPUs.", "Our DFT code, r²SCAN single point with band energies (12 atoms, 224 k-points, bands at 198 k-points): 9 s on 16 vCPUs (AMD EPYC).", "Our DFT code, r²SCAN single point with density of states (12 atoms, 108 k-points, 864-point k-mesh for the density of states): 10 s on 16 vCPUs (Intel Xeon).", "Our DFT code, r²SCAN+SOC single point with density of states (12 atoms, 108 k-points, 864-point k-mesh for the density of states): 43 s on 16 vCPUs (Intel Xeon).", "Together these used 56 vCPU-minutes."]}}